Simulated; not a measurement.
{"formula": "C18H20O2", "space_group": "P-1", "property": "band gap", "method": {"name": "HSE06, without phonons or spin–orbit coupling, but for the values that name the coupling", "program": "dft", "known_error": "In our tests on crystals of molecules or rare-gas atoms, HSE06's gap was 2 to 4.6 eV narrower than our G₀W₀'s and 3.8 narrower than one measured band gap, though 0.3 above one edge of absorption."}, "notes": ["Coordinates of k are in the reciprocal axes of the conventional cell."], "structure": {"cell": {"a": 6.122, "b": 10.753, "c": 11.197, "alpha": 101.13, "beta": 104.16, "gamma": 103.27}, "sites": [["C", "2i", 0.0374, 0.234, 0.0777], ["C", "2i", 0.0506, 0.3791, 0.6078], ["C", "2i", 0.065, 0.3248, 0.9898], ["C", "2i", 0.0703, 0.9454, 0.7683], ["C", "2i", 0.0882, 0.4396, 0.3136], ["C", "2i", 0.1127, 0.0347, 0.6957], ["C", "2i", 0.1287, 0.5607, 0.3992], ["C", "2i", 0.1275, 0.6233, 0.7814], ["C", "2i", 0.1568, 0.712, 0.1234], ["C", "2i", 0.1711, 0.761, 0.8694], ["C", "2i", 0.209, 0.8609, 0.7903], ["C", "2i", 0.2674, 0.4395, 0.7002], ["C", "2i", 0.2987, 0.0426, 0.6436], ["C", "2i", 0.3032, 0.5598, 0.7859], ["C", "2i", 0.3714, 0.7114, 0.0777], ["C", "2i", 0.3925, 0.7994, 0.9867], ["C", "2i", 0.3928, 0.8693, 0.7354], ["C", "2i", 0.4395, 0.9585, 0.6638], ["H", "2i", 0.0068, 0.1318, 0.0235], ["H", "2i", 0.0018, 0.0992, 0.6797], ["H", "2i", 0.0754, 0.0569, 0.1925], ["H", "2i", 0.1286, 0.7728, 0.5384], ["H", "2i", 0.1015, 0.4276, 0.044], ["H", "2i", 0.1366, 0.6445, 0.184], ["H", "2i", 0.1833, 0.8117, 0.1823], ["H", "2i", 0.2001, 0.2584, 0.1561], ["H", "2i", 0.2161, 0.3196, 0.9555], ["H", "2i", 0.2288, 0.393, 0.3231], ["H", "2i", 0.2279, 0.1726, 0.5563], ["H", "2i", 0.2975, 0.6075, 0.4723], ["H", "2i", 0.3577, 0.6095, 0.0306], ["H", "2i", 0.4073, 0.3927, 0.7047], ["H", "2i", 0.4171, 0.9017, 0.0383], ["H", "2i", 0.4204, 0.0383, 0.3799], ["H", "2i", 0.4735, 0.6037, 0.8574], ["H", "2i", 0.4501, 0.1982, 0.0434], ["H", "2i", 0.5013, 0.803, 0.7477], ["H", "2i", 0.4683, 0.2535, 0.8413], ["O", "2i", 0.0249, 0.261, 0.526], ["O", "2i", 0.3519, 0.1292, 0.5748]], "relaxed_in": "r²SCAN+rVV10", "starting_structure": "a measured one from the Crystallography Open Database"}, "values": {"band_gap_eV": 4.58, "gap_type": "indirect", "valence_top_at": "zone-boundary point k = (0, 0, 0.5)", "conduction_bottom_at": "zone-boundary point k = (0, 0.5, 0)", "least_direct_gap_eV": 4.64, "least_direct_gap_at": "zone-boundary point k = (0, 0.5, 0)", "band_gap_with_spin_orbit_eV": 4.58}, "ground_state": {"method": "r²SCAN+rVV10", "program": "dft", "energy_above_hull_meV_per_atom": 132, "band_gap_eV": 3.76, "magnetic_order": "none"}, "notes_on_the_results": {"notes": ["Spin–orbit coupling doesn't change the gap in r²SCAN on this structure, and so is taken not to change HSE06's."]}, "run_times": {"this_property": ["HSE06 single point with band energies (80 atoms, 12 k-points, bands at 9 k-points): 24 s on 32 vCPUs (AMD EPYC).", "r²SCAN single point, 2 runs (80 atoms): 13 s (16 k-points) and 25 s (72 k-points) on 16 vCPUs (Intel Xeon).", "r²SCAN single point with band energies, 3 runs (80 atoms, 16 k-points): from 19 s (bands at 30 k-points) to 49 s (bands at 82 k-points) on 16 vCPUs (Intel Xeon), summing to 1.9 min.", "r²SCAN+SOC single point with band energies (80 atoms, 16 k-points, with a search for the band edges over many further k-points): 92 s on 16 vCPUs (Intel Xeon).", "Together these used 78 vCPU-minutes.", "Of these, the runs added for a study of the band edges with spin–orbit coupling (methods run: r²SCAN, r²SCAN+SOC) used 66 vCPU-minutes.", "A calculation may also rest on runs that weren't added for it."]}}